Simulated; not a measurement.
{"material": "amorphous SiO₂/largely crystalline HfO₂ with an oxide layer of Tm, at 3.6×10¹⁴ cations/cm²", "family": "thinner and thicker dipole layers between amorphous silica and largely crystalline hafnia", "design": {"dopant": "Tm", "codopant": null, "share": 50, "cations": 4}, "added_cations_1e14_per_cm2": {"Tm": 3.63}, "method": "Learned potentials made this structure. NEP89 quenched the two films, and PET-MAD relaxed them, and then, with every mass set to 25 u, melted the middle of the stack at 5000 K, held it at 3200 K for 4.5 ps, cooled it to 1400 K in 9 ps and then to 100 K, and relaxed it. r²SCAN in our DFT code at 500 eV (PAW, Γ point, dipole correction) then relaxed it for up to 12 steps, towards 0.12 eV/Å. Atoms tagged 0 stayed where the potentials put them, and those tagged 2 moved as one body. The undoped stacks' and crystalline oxides' values were calculated beforehand in our DFT code, with the same PAW files. A threshold shift is the vacuum step of a blank, which is the same stack with a layer of HfO₂, less this stack's. The learned potential is poor for open 4f shells, so it melted Lu in place of Tm, and only the DFT relaxation tells the two apart. There Tm is trivalent, with its 4f electrons held in the core, so their levels are left out of the gap. The blank's layer has as many cations as this one. What HSE06 adds to the blank is taken from a blank with eight. No cell was tested for whether bonds still join the silica to the hafnia.", "check_against_measurements": "At this dose the method failed its check. With La, Al and Y, mean shifts from the blank were 0.165 V off, where predicting no shift gives 0.166, though the three came out in the measured order. From the stack with no layer, which wasn't the check's zero, they were 0.05 V off. The measured values were interpolated or scaled from other doses, and the other elements and quantities are unchecked at this one. No measured shift was compared for Tm.", "limits": "There is no silicon channel, gate metal or fixed charge, and the layer was put at the interface by hand. The potentials have no explicit long-range electrostatics. PET-MAD's energies favour large dipoles more than r²SCAN's do, so it probably exaggerates differences between layers. The slab's free faces can set its gap. The melt's height is fixed by an assumed volume for each oxide, which the added thickness mostly repeats.", "note": "This is one small glass. Its step scatters from glass to glass by 0.6 to 1.2 V, depending on the layer, so only the mean of many is a prediction. A state's shares are as our DFT code divides it among the atoms, and another division would give other shares.", "caution": "Some of these results are doubtful; see the notes after them.", "zero_of_the_shifts": "The blank only adds HfO₂ to HfO₂, which should shift nothing, yet its vacuum step lies 0.21 ± 0.05 V from that of the stack with no layer, for an unknown cause. So the zero of these shifts is unsure by about that much, and those from the blank were mostly more negative than the measured ones. This layer's mean shift is negative from the blank and positive from the stack with no layer, so the calculation doesn't show which way it moves a threshold.", "threshold_shift_of_all_cells_V": {"mean": -0.012, "standard_error": 0.068, "cells": 128, "mean_from_the_stack_with_no_layer": 0.201}, "r2SCAN": {"vacuum_step_hafnia_less_silica_eV": -0.548, "slab_gap_eV": 4.581, "highest_filled_state_shares": {"Si": 0.0, "O": 0.95, "Hf": 0.04, "Tm": 0.0}, "lowest_empty_state_shares": {"Si": 0.0, "O": 0.4, "Hf": 0.6, "Tm": 0.0}, "threshold_shift_V": -0.773, "largest_force_left_eV_per_angstrom": 0.105, "dopants": {"Tm": {"effective_coordination_number": 5.03, "oxygen_bond_angstrom": 2.179, "share_of_its_oxygens_on_Si": 0.67, "share_of_its_oxygens_on_Hf": 0.44}}, "Si_O_Si_bridges": 43, "oxygens_on_one_Si": 10, "O_O_bonds": 0}, "structure_from_the_learned_potentials": {"cell_angstrom": [10.5, 10.5, 28.0], "elements": "Si Si O O O O Si Si O Si Si Si O O Si O O O O O Si Si Si O Si Si O O Si Si O Si O O O O O Si Si O O O O O O O O O O O Si O Si O O O Si O O O Si O O O O O O O O Si Si O O O O O Hf Hf Hf O O O Hf O O O O O Hf O Hf O Hf O O O O Hf O O Hf O Hf Hf Hf O O Hf Hf O Hf O O O O O Hf O O O O O Hf Hf Hf O Hf O Hf O O O O O O Hf O O O O O Hf O Hf Tm Tm O O O O O Tm Tm O", "tags": "1110111010001000001010101001111100010000111001100100101001011110011001011121111112121222212121211222122211121122221211122121211222111122222211211111111111", "positions_angstrom": [[10.485, 0.242, 11.279], [8.156, 0.993, 9.25], [2.284, 5.828, 9.678], [2.651, 1.291, 7.286], [1.387, 0.145, 10.388], [10.094, 9.377, 12.208], [3.918, 8.458, 12.539], [8.625, 1.405, 6.177], [7.537, 4.067, 11.631], [2.862, 2.906, 7.217], [1.826, 6.92, 8.569], [10.411, 3.842, 6.127], [3.346, 6.409, 15.48], [6.499, 3.457, 7.45], [7.624, 4.631, 7.494], [4.256, 3.054, 6.295], [7.015, 5.874, 6.67], [8.949, 10.359, 5.754], [9.338, 7.652, 13.861], [7.37, 8.236, 5.628], [8.832, 9.101, 13.441], [3.783, 0.12, 7.324], [2.852, 4.364, 10.054], [3.461, 9.398, 6.292], [6.807, 7.86, 11.763], [7.291, 8.768, 8.835], [8.755, 1.414, 7.82], [0.03, 6.01, 11.15], [7.202, 4.991, 12.901], [8.095, 3.77, 10.175], [10.435, 4.012, 12.833], [4.32, 3.955, 12.669], [2.096, 7.242, 5.423], [6.136, 8.044, 7.944], [7.091, 1.838, 5.69], [3.991, 2.417, 13.087], [9.135, 4.276, 7.04], [0.604, 6.722, 5.911], [6.324, 7.329, 6.481], [3.176, 3.6, 8.675], [0.03, 1.388, 12.365], [7.414, 9.095, 12.629], [2.747, 7.321, 13.017], [7.843, 4.937, 9.058], [9.776, 2.42, 5.545], [7.354, 8.014, 10.246], [1.593, 8.346, 9.312], [1.421, 3.504, 6.71], [3.222, 7.095, 7.746], [7.344, 6.487, 12.349], [3.409, 7.758, 6.268], [8.639, 8.682, 7.875], [2.59, 6.075, 14.143], [4.869, 7.239, 5.759], [3.188, 9.153, 11.276], [10.0, 7.893, 5.646], [8.78, 8.806, 6.227], [1.9, 0.679, 14.151], [7.026, 10.352, 9.082], [6.635, 4.287, 17.137], [0.122, 4.427, 11.292], [4.136, 4.255, 11.055], [9.704, 3.619, 10.242], [5.224, 0.85, 7.099], [3.758, 9.966, 8.785], [7.463, 2.318, 9.841], [1.629, 3.733, 10.952], [0.204, 5.249, 5.29], [0.657, 6.54, 7.528], [2.526, 9.574, 9.875], [5.748, 2.313, 6.578], [9.303, 0.388, 10.197], [1.118, 4.334, 17.07], [9.04, 2.736, 18.528], [7.971, 2.543, 22.705], [3.842, 6.251, 18.514], [5.04, 4.229, 18.509], [2.368, 2.611, 17.354], [2.374, 5.959, 17.196], [3.962, 9.522, 18.441], [6.312, 0.792, 16.805], [2.721, 6.047, 22.698], [10.204, 4.428, 18.555], [10.413, 2.545, 22.647], [6.531, 9.549, 18.927], [7.973, 6.041, 22.7], [2.714, 9.546, 22.702], [10.367, 7.798, 20.691], [9.118, 7.794, 22.277], [9.214, 5.079, 16.709], [6.531, 9.542, 21.177], [3.729, 1.257, 16.629], [9.118, 0.792, 22.279], [9.007, 6.061, 18.973], [7.644, 4.289, 20.888], [1.095, 5.994, 19.072], [0.948, 2.966, 14.934], [3.865, 0.794, 22.278], [5.117, 0.792, 20.693], [7.646, 0.79, 20.891], [7.631, 2.43, 17.145], [5.118, 7.792, 20.691], [3.865, 7.795, 22.274], [3.867, 4.294, 22.279], [10.441, 7.72, 18.512], [3.675, 4.174, 17.03], [0.953, 1.094, 16.972], [1.281, 6.047, 21.171], [4.99, 7.88, 18.607], [6.307, 6.027, 19.041], [6.531, 6.041, 21.176], [7.645, 7.794, 20.889], [5.117, 4.293, 20.694], [10.368, 0.794, 20.692], [8.799, 10.124, 14.67], [10.414, 6.046, 22.645], [7.4, 9.523, 17.114], [1.055, 2.614, 19.049], [3.726, 2.475, 18.883], [2.395, 7.798, 20.883], [2.396, 0.797, 20.886], [8.779, 8.048, 17.366], [6.53, 2.54, 21.178], [4.844, 0.835, 18.386], [1.278, 9.547, 21.172], [8.155, 4.804, 14.147], [10.342, 0.929, 18.592], [10.409, 9.547, 22.647], [1.282, 2.546, 21.174], [2.72, 2.546, 22.703], [6.263, 2.469, 18.924], [8.791, 0.425, 17.448], [8.91, 2.596, 15.598], [0.591, 9.575, 19.032], [5.156, 9.542, 22.645], [9.118, 4.291, 22.275], [5.162, 2.542, 22.651], [5.164, 6.046, 22.651], [7.966, 9.543, 22.71], [2.396, 4.296, 20.888], [0.977, 5.963, 14.326], [7.664, 6.164, 17.485], [10.368, 4.292, 20.689], [9.953, 4.344, 14.914], [0.444, 7.336, 12.641], [3.867, 0.737, 14.552], [5.657, 4.596, 13.26], [1.193, 7.534, 17.041], [5.201, 7.743, 11.867], [3.031, 4.706, 13.369], [6.251, 7.744, 16.969], [1.666, 2.547, 13.026], [10.425, 1.02, 15.101], [4.316, 9.404, 13.733]]}, "structure_after_r2SCAN": {"cell_angstrom": [10.5, 10.5, 28.0], "elements": "Si Si O O O O Si Si O Si Si Si O O Si O O O O O Si Si Si O Si Si O O Si Si O Si O O O O O Si Si O O O O O O O O O O O Si O Si O O O Si O O O Si O O O O O O O O Si Si O O O O O Hf Hf Hf O O O Hf O O O O O Hf O Hf O Hf O O O O Hf O O Hf O Hf Hf Hf O O Hf Hf O Hf O O O O O Hf O O O O O Hf Hf Hf O Hf O Hf O O O O O O Hf O O O O O Hf O Hf Tm Tm O O O O O Tm Tm O", "tags": "1110111010001000001010101001111100010000111001100100101001011110011001011121111112121222212121211222122211121122221211122121211222111122222211211111111111", "positions_angstrom": [[10.545, 0.328, 11.24], [8.153, 1.006, 9.26], [2.391, 5.873, 9.672], [2.651, 1.291, 7.286], [1.388, 0.201, 10.273], [10.229, 9.462, 12.182], [4.062, 8.547, 12.429], [8.625, 1.405, 6.177], [7.768, 4.156, 11.642], [2.862, 2.906, 7.217], [1.826, 6.92, 8.569], [10.411, 3.842, 6.127], [3.775, 6.434, 15.155], [6.499, 3.457, 7.45], [7.624, 4.631, 7.494], [4.256, 3.054, 6.295], [7.015, 5.874, 6.67], [8.949, 10.359, 5.754], [9.586, 7.677, 13.781], [7.37, 8.236, 5.628], [9.052, 9.13, 13.431], [3.783, 0.12, 7.324], [2.972, 4.417, 10.023], [3.461, 9.398, 6.292], [6.962, 7.962, 11.749], [7.291, 8.768, 8.835], [8.755, 1.414, 7.82], [0.117, 6.045, 10.979], [7.371, 5.07, 12.909], [8.183, 3.786, 10.159], [10.564, 4.074, 12.675], [4.526, 3.973, 12.555], [2.096, 7.242, 5.423], [6.136, 8.044, 7.944], [7.091, 1.838, 5.69], [4.228, 2.429, 12.934], [9.135, 4.276, 7.04], [0.604, 6.722, 5.911], [6.324, 7.329, 6.481], [3.176, 3.6, 8.675], [0.181, 1.461, 12.322], [7.61, 9.157, 12.659], [2.974, 7.327, 12.8], [7.843, 4.937, 9.058], [9.776, 2.42, 5.545], [7.539, 8.05, 10.238], [1.608, 8.335, 9.352], [1.421, 3.504, 6.71], [3.222, 7.095, 7.746], [7.386, 6.576, 12.375], [3.409, 7.758, 6.268], [8.639, 8.682, 7.875], [2.835, 6.11, 13.946], [4.869, 7.239, 5.759], [3.192, 9.293, 11.281], [10.0, 7.893, 5.646], [8.78, 8.806, 6.227], [2.196, 0.779, 14.039], [7.026, 10.352, 9.082], [7.45, 4.606, 17.066], [0.221, 4.462, 11.14], [4.307, 4.295, 10.944], [9.797, 3.623, 10.111], [5.224, 0.85, 7.099], [3.758, 9.966, 8.785], [7.492, 2.348, 9.862], [1.735, 3.765, 10.86], [0.204, 5.249, 5.29], [0.657, 6.54, 7.528], [2.528, 9.607, 9.857], [5.748, 2.313, 6.578], [9.3, 0.434, 10.224], [2.03, 4.579, 16.968], [9.95, 2.985, 18.375], [8.9, 2.857, 22.569], [4.79, 6.577, 18.303], [5.905, 4.58, 18.402], [3.289, 2.892, 17.297], [3.234, 6.219, 17.078], [4.82, 9.808, 18.302], [7.194, 1.095, 16.79], [3.65, 6.361, 22.562], [11.108, 4.69, 18.41], [11.341, 2.859, 22.512], [7.402, 9.845, 18.787], [8.902, 6.355, 22.564], [3.643, 9.86, 22.566], [11.295, 8.112, 20.555], [10.046, 8.108, 22.142], [9.978, 5.2, 16.584], [7.459, 9.856, 21.041], [4.541, 1.492, 16.501], [10.047, 1.106, 22.144], [9.951, 6.349, 18.794], [8.572, 4.603, 20.752], [2.017, 6.29, 18.923], [1.245, 3.134, 14.758], [4.793, 1.108, 22.142], [6.046, 1.106, 20.557], [8.575, 1.104, 20.756], [8.399, 2.769, 17.123], [6.046, 8.106, 20.555], [4.794, 8.109, 22.139], [4.796, 4.608, 22.143], [11.35, 8.027, 18.372], [4.56, 4.464, 16.925], [1.795, 1.463, 16.821], [2.21, 6.361, 21.036], [5.938, 8.225, 18.474], [7.243, 6.377, 18.915], [7.46, 6.355, 21.04], [8.574, 8.108, 20.754], [6.046, 4.607, 20.559], [11.297, 1.108, 20.556], [9.072, 10.101, 14.738], [11.342, 6.36, 22.509], [8.3, 9.805, 16.819], [1.961, 2.892, 18.944], [4.649, 2.763, 18.778], [3.324, 8.112, 20.747], [3.325, 1.111, 20.75], [9.66, 8.349, 17.264], [7.459, 2.854, 21.042], [5.747, 1.082, 18.298], [2.207, 9.861, 21.036], [8.335, 4.948, 14.151], [11.242, 1.215, 18.457], [11.338, 9.861, 22.511], [2.21, 2.86, 21.038], [3.648, 2.86, 22.567], [7.155, 2.793, 18.857], [9.77, 0.649, 17.204], [9.321, 2.721, 15.373], [1.518, 9.877, 18.888], [6.084, 9.856, 22.509], [10.047, 4.605, 22.139], [6.09, 2.856, 22.515], [6.092, 6.36, 22.515], [8.895, 9.857, 22.574], [3.324, 4.61, 20.752], [1.231, 6.066, 14.125], [8.563, 6.48, 17.358], [11.296, 4.606, 20.553], [10.237, 4.461, 14.682], [0.657, 7.394, 12.447], [4.166, 0.799, 14.474], [5.83, 4.612, 13.204], [2.055, 7.815, 16.874], [5.354, 7.97, 11.66], [3.202, 4.702, 13.201], [7.144, 8.055, 16.788], [1.885, 2.603, 12.876], [10.885, 1.164, 15.175], [4.496, 9.426, 13.657]]}, "notes_on_the_results": {"known_limit": "Where our DFT code holds a lanthanide's 4f shell in the core, it uses pslibrary's PAW files with an added f projector. That projector was set by agreement with VASP, so a repeat in VASP isn't wholly independent. "}, "run_times": ["melt and quench of 2 cells with the learned potential PET-MAD, 64 runs (154 atoms): 1,906 to 5,126 s each on 4 vCPUs (AMD EPYC, Intel Xeon).", "r²SCAN relaxation in our DFT code, 128 runs (154 atoms): 114 to 823 s each on 16 vCPUs (AMD EPYC, Intel Xeon).", "HSE06 single point in our DFT code, 4 runs (154 atoms): 477 to 564 s each on 16 vCPUs (AMD EPYC)."]}